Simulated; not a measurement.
{"property": "capture of carriers at a defect's level", "host": "α-Al₂O₃", "formula": "Al2O3", "space_group": "R-3c", "defect": "Si on a site of Al next to Zn on a site of Al", "symbol": "Si_Al–Zn_Al", "level": "(+1/0)", "method": "Every value is calculated by DFT, and not measured, in our plane-wave PAW DFT code. Each is under its method's name: the screened hybrid HSE06; DD-r²SCAN, which is r²SCAN with a share of 1/ε∞ = 0.322 of unscreened exact exchange; the middle-range hybrid HISS; or plain r²SCAN, whose gap is too narrow. The cell has 190 sites, on r²SCAN's lattice, with one mean-value k-point and smooth cutoffs centred on 510 eV (HSE06 and HISS) and 540 eV (DD-r²SCAN and r²SCAN). Each charge's start came from a search of many sites, shapes and spins in r²SCAN and HSE06, on an earlier build. HSE06 relaxed those starts. To find two states that a downhill path joins, one charge's structure is then given the other charge and relaxed. Each method relaxed both states at those spins, and followed each along the line through the minima, with closed shells kept unpolarised. Lower electronic states were searched for at both minima's structures, and not at the other points. The points take a looser SCF tolerance than the default, which moved a test's energy by under 0.2 meV. Where the carrier leaves its orbital on the defect, the difference of the two curves is extended as a straight line. Levels have Kumagai and Oba's correction (Phys. Rev. B 89, 195205), and count from that method's own band edges. The ions beyond the cell are added, as a second vibration that a point charge displaces, to the relaxation energies, Huang–Rhys factors, light, barriers and cross-sections. Cross-sections follow Alkauskas, Yan and Van de Walle (Phys. Rev. B 90, 075202), on each method's anharmonic curves. All take HSE06's electron–phonon coupling with the bands within 26 meV of the edge, uncorrected for the cell's charge, and a point charge's Sommerfeld factor at HSE06's harmonic mean mass. That analysis is by our own code. There is no spin–orbit coupling, dispersion term, vibrational entropy or narrowing of the gap by vibrations.", "lab_check": {"result": "This kind missed most of the marks that were set before it was compared with measurements. Only its levels passed. The figures are HSE06's, mostly for Si, Ge and GaN, and no gate oxide or silicon nitride was checked.", "levels": "Passed in HSE06 and DD-r²SCAN, and missed in the other two. 55 of 57 were found, and missed by 0.13 eV on average (10% of the gap), and by up to 0.67. DD-r²SCAN's missed by 0.13, HISS's by 0.18 and r²SCAN's by 0.28. Differences within a host missed by 0.14 eV, which is 90% of their mean size, though those over 0.2 eV had the right sign in 93% of pairs. The only three in oxides (Ga₂O₃ and ZnO) were all about 0.4 eV too shallow (34 to 71% of their depth). HSE06's gaps of GaN and AlN are 8% too narrow, and the other hybrids' 5 to 16% too wide. Oxides' gaps may be further off.", "relaxation_energies": "Missed. 20 were too large by 0.17 eV on average (53% of the measured mean), as an offset and not a factor, and the other hybrids' were larger still. In GaN about 0.07 eV of that comes from how the measured ones are defined. Changes within a host were good to 28%, and those over 0.1 eV had the right sign in 96% of pairs. Ten phonon energies were 37% too low, largely as they leave out the ions beyond the cell.", "light": "Missed. All 16 energies were too low, by 0.45 eV on average (17%; DD-r²SCAN's missed by 12% and HISS's by 11%) and by up to 1.3 in ZnO, though changes over 0.2 eV within a host all had the right sign. Ten widths in GaN were within 11% on average, but their order was unreliable.", "cross_sections": "Missed badly. 30 of 44 got a value. The 16 that release under three times their relaxation energy were off by a median factor of 10, and by up to 10⁵. The other 14 were off by a median factor of about 6,000, and by up to 10¹⁰ or more, nearly all too low, as were all 7 at attractive centres.", "barriers": "Missed. The cross-sections' own had a value for only 11, which missed by 0.02 eV on average, or as much as their size. Of the 16 classical barriers on the curves, 8 were under 0.1 eV, and the rest were 0.12 to 2.3 eV. So a high barrier or a small cross-section here doesn't show that the real capture is slow."}, "known_error": "A random sample, of 69 levels of 25 defects, was repeated in HSE06 in a cell about twice as large, at one k-point. In gaps over 2 eV the levels moved by 0.3% of the gap on average, the relaxation energies by 1.5% of their mean and the barriers by 5% of theirs. In narrower gaps those were 1.3%, 7% and 27%, the last mostly in a few cases. Cross-sections typically moved under twofold, but at worst by over 10⁵ (in Ge). By the later, fuller set of those repeats, about one in nine distances between the minima, and one in seven Huang–Rhys factors, moved by 10% or more. Searching 26 crossings in all coordinates changed their barriers by about 20% of their mean, and lowered 5 by over 0.1 eV. In a small cell, VASP's HSE06 repeated 172 sums of the two relaxation energies to 0.3% of their mean in the wider gaps, and to 0.5% in the narrower. In one more it ended in another electronic state, and was 55% higher. A barrier that rests on an extended curve is rough. Searching 61 defects again, with three times the random moves, found a lower state at 7 of their 183 stable charges (4%).", "definitions": "Q is the mass-weighted distance along the straight line from the higher charge's minimum (x = 0) to the lower's (x = 1). A charge's relaxation energy is its energy at the other's structure above its own minimum. Its phonon energy is from the cell's curvature along Q about that minimum, and its Huang–Rhys factor counts the phonons in its relaxation. A barrier on the curves is the least classical energy at which the two states meet, with the carrier at its band's edge. Tunnelling or a crossing off the line can make a real activation energy far lower, and a repulsive centre's field adds to it. Marcus's is (released − λ)²/4λ, for the mean relaxation energy λ, where the two are within twofold. A capture is inverted if it releases more than the final charge's relaxation energy. Light's energies are vertical ones, between the level and that band's edge. They're given where they lie in the gap and both charges keep the carrier on the defect, and don't show that it glows. A width is at half height, for a Gaussian. It takes one vibration along the line for all those in the cell, and so is narrower than they would give wherever soft and stiff ones both take part. A cross-section is for direct capture by many phonons alone, into one final structure, and is the coefficient over √(3kT/m), with the density-of-states mass. It leaves out capture through excited or hydrogen-like states, other vibrations, Auger capture and light, so a real one can be far larger. The carrier is taken to be in its band, though many oxides trap holes by themselves. A host's atom between the sites, with an empty site beside it, has sometimes just swung aside by about 1 Å, with its bonds whole. A small v is a vacancy.", "notes_with_values_in_HSE06_unless_they_name_another_method": ["Some of these results are doubtful; see the notes after them."], "band_gap_eV": {"HSE06": 8.11, "DD-r²SCAN": 10.15, "HISS": 9.45, "r²SCAN": 7.15}, "level_above_valence_band_eV": {"HSE06": 0.44, "DD-r²SCAN": 1.25, "HISS": 0.72, "r²SCAN": 0.21}, "distance_between_the_minima_u½Å": {"HSE06": 1.42, "DD-r²SCAN": 1.79, "HISS": 1.77, "r²SCAN": 1.27}, "longest_move_of_an_atom_Å": {"HSE06": 0.14, "DD-r²SCAN": 0.15, "HISS": 0.16, "r²SCAN": 0.12}, "part_of_each_relaxation_energy_from_ions_beyond_the_cell_eV": 0.39, "states": [{"charge": 1, "net_spin_μB": 1, "structure_in_HSE06": "One Si lies on a 6-fold site of Al, with 6 O at 1.77 to 1.87 Å. One Zn lies on a 6-fold site of Al, with 6 O at 1.92 to 2.15 Å. Those two atoms are 2.72 Å apart.", "relaxation_is_a_rough_one_from_an_extended_curve_in": "HSE06 and r²SCAN", "relaxation_energy_eV": {"HSE06": 0.76, "DD-r²SCAN": 1.03, "HISS": 0.98, "r²SCAN": 0.65}, "phonon_energy_meV": {"HSE06": 41, "DD-r²SCAN": 46, "HISS": 45, "r²SCAN": 37}, "Huang_Rhys_factor": {"HSE06": 13.0, "DD-r²SCAN": 18.0, "HISS": 17.0, "r²SCAN": 10.0}}, {"charge": 0, "net_spin_μB": 0, "structure_in_HSE06": "One Si lies on a 6-fold site of Al, with 6 O at 1.81 Å. One Zn lies on a 6-fold site of Al, with 6 O at 1.91 to 2.25 Å. Those two atoms are 2.80 Å apart.", "relaxation_energy_eV": {"HSE06": 0.88, "DD-r²SCAN": 1.44, "HISS": 1.38, "r²SCAN": 0.75}, "phonon_energy_meV": {"HSE06": 45, "DD-r²SCAN": 54, "HISS": 52, "r²SCAN": 43}, "Huang_Rhys_factor": {"HSE06": 15.0, "DD-r²SCAN": 23.0, "HISS": 23.0, "r²SCAN": 12.0}}], "electron_capture": {"reaction": "Si_Al–Zn_Al(+1) + e⁻ → Si_Al–Zn_Al(0)", "centre": "attractive", "energy_released_eV": {"HSE06": 7.67, "DD-r²SCAN": 8.9, "HISS": 8.72, "r²SCAN": 6.94}, "barrier_on_the_curves_eV": {"HSE06": "over 2.5", "DD-r²SCAN": "over 2.5", "HISS": "over 2.5", "r²SCAN": "over 2.5"}, "Marcus's_barrier_eV": {"HSE06": "over 2.5", "DD-r²SCAN": "over 2.5", "HISS": "over 2.5", "r²SCAN": "over 2.5"}, "emitted_light_eV": {"HSE06": 6.8, "DD-r²SCAN": 7.45, "HISS": 7.34, "r²SCAN": 6.2}, "its_width_at_0_K_eV": {"HSE06": 0.61, "DD-r²SCAN": 0.75, "HISS": 0.74, "r²SCAN": 0.58}, "absorbed_light_that_frees_the_carrier_eV": {"DD-r²SCAN": 9.93}, "doubts_on_the_cross_section": "In HSE06 the capture releases over three times its relaxation energy, where one vibration gives far too little, and other routes usually take over. An attractive centre often captures much faster through its hydrogen-like states.", "direct_multiphonon_cross_section_at_300_K_cm²": {"HSE06": "under 1e-24", "DD-r²SCAN": "under 1e-24", "HISS": "under 1e-24", "r²SCAN": "under 1e-24"}, "in_HSE06": {"coupling_eV_per_u½Å": 0.025, "coupling_taken_at": "Si_Al–Zn_Al(+1)", "Sommerfeld_factor_at_300_K": 10.0}}, "hole_capture": {"reaction": "Si_Al–Zn_Al(0) + h⁺ → Si_Al–Zn_Al(+1)", "centre": "neutral", "energy_released_eV": {"HSE06": 0.44, "DD-r²SCAN": 1.25, "HISS": 0.72, "r²SCAN": 0.21}, "barrier_rests_on_an_extended_curve_in": "HSE06, DD-r²SCAN and r²SCAN", "barrier_on_the_curves_eV": {"HSE06": 0.04, "DD-r²SCAN": 0.02, "HISS": 0.03, "r²SCAN": 0.08}, "Marcus's_barrier_eV": {"HSE06": 0.04, "DD-r²SCAN": 0.0, "HISS": 0.04, "r²SCAN": 0.09}, "emitted_light_eV": {"DD-r²SCAN": 0.22}, "absorbed_light_that_frees_the_carrier_eV": {"HSE06": 1.32, "DD-r²SCAN": 2.69, "HISS": 2.11, "r²SCAN": 0.96}, "direct_multiphonon_cross_section_at_300_K_cm²": {"HSE06": 5e-17, "DD-r²SCAN": 1.5e-16, "HISS": 1.3e-16, "r²SCAN": 1.2e-17}, "its_range_among_the_hybrids_in_decades": 0.5, "in_HSE06": {"coupling_eV_per_u½Å": 0.0047, "coupling_taken_at": "Si_Al–Zn_Al(+1)", "Sommerfeld_factor_at_300_K": 1.0, "coefficient_at_300_K_cm³_per_s": 4e-10, "cross_section_cm²": {"150 K": 7.2e-17, "450 K": 4e-17}, "its_activation_energy_near_300_K_eV": -0.01}}, "agreement_between_methods": {"the_level_lies": {"in the gap's lower half": "HSE06, DD-r²SCAN, HISS and r²SCAN"}, "the_lower_barrier_on_the_curves_is": {"the hole's": "HSE06, DD-r²SCAN, HISS and r²SCAN"}, "the_electron's_capture_is": {"inverted": "HSE06, DD-r²SCAN, HISS and r²SCAN"}, "the_hole's_capture_is": {"not inverted": "HSE06, HISS and r²SCAN", "inverted": "DD-r²SCAN"}, "range_of_λ_among_the_hybrids_as_percent_of_its_mean": 39}, "atoms_in_HSE06": {"orbital_that_takes_the_carrier": "By Löwdin's projections at x = 0.5 and one k-point, which can make like atoms differ, it has 26% on O9 (mostly p), 15% on O6 (mostly p), 10% on Zn1 (mostly d), 7% on O7 (mostly p), 6% on O10 (mostly p) and 5% on O8 (mostly p), and 6% on the half of the atoms that is furthest from the defect.", "bonds_and_near_distances_that_change_most_Å_from_+1_to_0": ["O6–Zn1 2.088 → 2.247", "O5–Zn1 2.140 → 2.246", "O4–Zn1 2.155 → 2.247", "Al2–O9 1.958 → 1.891", "Al1–O9 1.977 → 1.914", "O6–Si1 1.872 → 1.813"], "columns": "atom | place at x = 0, in Å from the defect's middle | move to x = 1, in Å | moments at x = 0 and 1, in μB | Bader charges likewise", "nearest_atoms": ["Si1 | 0.02 0.00 -1.36 | -0.02 0.00 0.06 | 0.00 0.00 | 3.31 3.30", "Zn1 | -0.02 0.00 1.36 | 0.02 0.00 0.14 | 0.14 0.00 | 1.47 1.38", "O1 | 1.56 0.09 -2.23 | 0.00 0.00 0.00 | 0.00 0.00 | -1.71 -1.71", "O2 | -0.70 -1.38 -2.22 | 0.00 -0.01 -0.01 | 0.00 0.00 | -1.70 -1.71", "O3 | -0.85 1.29 -2.22 | -0.01 0.01 -0.01 | 0.00 0.00 | -1.70 -1.71", "O4 | 0.75 -1.25 -0.22 | -0.01 0.00 0.00 | 0.03 0.00 | -1.64 -1.68", "O5 | 0.71 1.26 -0.21 | 0.00 0.01 -0.01 | 0.05 0.00 | -1.62 -1.68", "O6 | -1.43 -0.03 -0.18 | -0.02 0.01 -0.04 | 0.15 0.00 | -1.54 -1.68", "O7 | -0.98 -1.49 2.09 | -0.03 -0.02 0.01 | 0.07 0.00 | -1.57 -1.63", "O8 | -0.78 1.61 2.09 | -0.02 0.02 0.00 | 0.05 0.00 | -1.59 -1.63", "O9 | 1.76 -0.11 2.08 | 0.05 -0.01 0.01 | 0.30 0.00 | -1.37 -1.63", "Al1 | 2.38 -1.39 0.71 | -0.01 0.04 0.03 | 0.00 0.00 | 2.59 2.59", "Al2 | 2.39 -1.39 3.42 | 0.02 0.02 -0.03 | 0.00 0.00 | 2.59 2.59", "O10 | 3.83 -1.37 2.06 | 0.05 -0.04 0.00 | 0.06 0.00 | -1.68 -1.72"]}, "curves_in_HSE06": {"columns": "x | Q in u½Å | the cell's energy in eV above its own minimum, of Si_Al–Zn_Al(+1) | of Si_Al–Zn_Al(0). Brackets mark a point that the curve leaves out, as one charge's electrons are changing their state there or before it, and a dash one that wasn't obtained.", "points": ["-2.26 | -3.21 | 2.624 | 5.538", "-1.70 | -2.42 | 1.420 | 3.722", "-1.15 | -1.64 | 0.619 | 2.315", "-0.60 | -0.85 | 0.156 | 1.249", "0.00 | 0.00 | 0.000 | 0.484", "0.25 | 0.36 | 0.025 | 0.271", "0.50 | 0.71 | 0.097 | 0.120", "0.75 | 1.07 | 0.209 | 0.030", "1.00 | 1.42 | (0.342) | 0.000", "1.54 | 2.19 | (0.644) | 0.139", "2.12 | 3.02 | – | 0.602", "2.71 | 3.86 | – | 1.402", "3.33 | 4.73 | – | 2.605"]}, "host_crystal": {"primitive_cell_Å": ["-4.7596 0.0000 0.0000", "2.3798 -4.1219 0.0000", "-2.3798 1.3740 4.3321"], "supercell_matrix": [[-2, -3, -1], [0, 2, -1], [3, 0, -1]], "nearest_image_Å": 12.7, "means_over_directions_in_r²SCAN": {"optical_permittivity": 3.1, "static_permittivity": 10.1, "mean_longitudinal_optical_phonon_meV": 108}, "masses_of_one_band_and_valley_in_HSE06": {"electron": {"density_of_states": 0.38, "harmonic_mean": 0.38}, "hole": {"density_of_states": 2.1, "harmonic_mean": 0.9}}}, "notes_on_the_results": {"notes_with_values_in_HSE06_unless_they_name_another_method": ["This Si_Al–Zn_Al(+1) lies 0.12 eV above the lowest that was found at that charge, and so is metastable. The level between the two charges' lowest states is at 0.56 eV from the valence band's edge."]}, "run_times": ["HSE06 relaxation and search for lower electronic states in our DFT code, 4 runs (190 atoms): 18 to 64 s each on one H100.", "HSE06 in our DFT code: both charges' relaxations, the points of both curves, and the searches for lower electronic states (190 atoms): 154 s on one H100.", "HSE06 relaxation of the perfect supercell, and band edges in the primitive cell, in our DFT code (190 atoms): 22 s on one H200.", "HSE06 electron–phonon couplings with the band edges in our DFT code (190 atoms): 116 s on one H100.", "DD-r²SCAN in our DFT code: both charges' relaxations, the points of both curves, and the searches for lower electronic states (190 atoms): 301 s on one H100.", "DD-r²SCAN relaxation of the perfect supercell, and band edges in the primitive cell, in our DFT code (190 atoms): 14 s on one H200.", "HISS in our DFT code: both charges' relaxations, the points of both curves, and the searches for lower electronic states (190 atoms): 266 s on one H100.", "HISS relaxation of the perfect supercell, and band edges in the primitive cell, in our DFT code (190 atoms): 28 s on one H200.", "r²SCAN in our DFT code: both charges' relaxations, the points of both curves, and the searches for lower electronic states (190 atoms): 639 s on 32 vCPUs (Intel Xeon 6975P-C).", "r²SCAN relaxation of the perfect supercell, and band edges in the primitive cell, in our DFT code (190 atoms): 12 s on 32 vCPUs (AMD EPYC)."]}